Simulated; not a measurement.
{"formula": "Li6MgPb2", "space_group": "P-3m1", "property": "band gap", "method": {"name": "HSE06, without phonons or spin–orbit coupling", "program": "dft", "known_error": "In our tests HSE06 closed several narrow gaps, of up to 0.3 eV, and an optical one of 0.75 eV. A zero can also be false where the real crystal has a lower symmetry."}, "structure": {"cell": {"a": 4.766, "c": 8.576}, "sites": [["Li", "2c", 0, 0, 0.3258], ["Li", "2d", "1/3", "2/3", 0.1096], ["Li", "2d", "1/3", "2/3", 0.4295], ["Mg", "1a", 0, 0, 0], ["Pb", "2d", "1/3", "2/3", 0.7665]], "relaxed_in": "r²SCAN", "starting_structure": "a calculated one from the Alexandria database"}, "values": {"band_gap_eV": 0.0, "band_gap_with_spin_orbit_eV": null}, "ground_state": {"method": "r²SCAN", "program": "dft", "energy_above_hull_meV_per_atom": 24, "band_gap_eV": 0.0, "band_gap_with_spin_orbit_eV": 0.0, "magnetic_order": "none"}, "notes_on_the_results": {"notes": ["HSE06 with spin–orbit coupling wasn't run, since so plain a metal would have no gap with it either.", "The remaining notes are on the crystal's structure and ground state.", "The crystal lies 24 meV per atom above another structure of this formula, one from our own calculations in space group P3m1."]}, "run_times": {"this_property": ["HSE06 single point with band energies (9 atoms, 144 k-points, bands at 1 k-point): 26 s on 16 vCPUs (Intel Xeon)."]}}